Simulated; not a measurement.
{"formula": "CeUPo4", "space_group": "Imm2", "property": "altermagnetism and spin splitting", "method": {"name": "r²SCAN+rVV10", "program": "dft", "known_error": "Its classing of a given order agreed with a second analysis for all 137 antiferromagnets in our tests, so it is as sure as the calculated order and structure."}, "notes": ["The values leave out spin–orbit coupling.", "The remaining notes are on the crystal's structure and ground state.", "Nearly all the compounds of Po from which the hull is built are copies of like elements' compounds, so a missing competing phase is likelier than usual.", "r²SCAN leaves the 4f electron of trivalent Ce at the Fermi level, which can make an insulator a metal. A partly filled 4f shell has several states in r²SCAN, and a calculation can end in one that is up to 0.1 eV per atom above the lowest.", "A partly filled 5f shell has several states in r²SCAN, and a calculation can end in one that is up to 0.1 eV per atom above the lowest, with another gap and another ranking of the magnetic orders. In our tests, r²SCAN's volumes for metals with moments on uranium ran from 4% too small to 7% too large.", "The moments on uranium are the spins alone, without the orbital moment, which opposes the spin and is usually as large or larger. The real moments on uranium, and their order, may be quite different, and in many such metals they vanish.", "DFT can miss strong correlation in the 5f bands of uranium, so the real states at the Fermi level may be quite different.", "r²SCAN+rVV10 can give a metal moments that are too large, or that the real one lacks, and can choose the wrong order."], "caution": "The crystal's structure or ground state is in some doubt; see the notes after the results.", "values": {"is_altermagnet": false, "largest_spin_moment_within_a_sphere_μB": 2.53}, "structure": {"cell": {"a": 4.41, "b": 6.386, "c": 14.802}, "sites": [["Ce", "2a", 0, 0, 0], ["U", "2a", 0, 0, 0.2799], ["Po", "2b", 0, 0.5, 0.3415], ["Po", "2b", 0, 0.5, 0.9356], ["Po", "4d", 0, 0.2523, 0.6448]], "relaxed_in": "r²SCAN+rVV10", "starting_structure": "a guess, made by putting other elements into another crystal's structure, with its cell estimated from like compounds, by learned potentials and a fit to DFT's volumes"}, "ground_state": {"method": "r²SCAN+rVV10", "program": "dft", "energy_above_hull_meV_per_atom": 16, "magnetic_order": "antiferromagnetic", "kind_of_order_is_decided_in_this_method": false}, "notes_on_the_results": {"notes": ["In the calculated order, U spins are parallel out to 4.41 Å, and opposed in all of the U–U pairs at 6.39 Å and in all at 7.76 Å. In the calculated order, Ce spins are parallel out to 4.41 Å, and opposed in all of the Ce–Ce pairs at 6.39 Å and in all at 7.76 Å. The real crystal's pattern can be another.", "It isn't an altermagnet, since a translation takes one spin's atoms to the other's, which makes the two spins' bands the same at every k-point. None of the orders that were searched is one.", "The remaining notes are on the crystal's structure and ground state.", "Two compounds that might be among its lowest competing phases, U₁₁Po₂₀ (structure by analogy, space group P4, with 31 atoms in its primitive cell) and Ce₁₀Po₁₉ (structure by analogy, space group P4_2/n, with 58 atoms in its primitive cell), went uncalculated, so the energy above the hull may be too low.", "The magnetic order is undecided, since the lowest states are too close to rank with confidence.", "In its magnetic order, a distortion shifts atoms by up to 0.03 Å, which is averaged out in the structure that is given."]}}